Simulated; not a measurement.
{"formula": "Rh5AuGa4", "space_group": "P4/mmm", "property": "Mössbauer parameters", "of": {"nucleus": "197Au"}, "method": {"name": "r²SCAN", "program": "our DFT code", "known_error": "Those of linear gold(I) were 11 to 38% too small, and those of square-planar gold(III) up to 1.9 mm/s off, most of all where the measured one is near zero."}, "notes": ["Spin–orbit coupling is left out, which can move the gradients at and beside Au. In our tests it moved some heavy elements' by next to nothing, and Bi's in Bi₂Se₃ by over half."], "values": {"sites": {"Au": {"isomer_shift_mm_per_s": null, "quadrupole_splitting_mm_per_s": 0.55, "Vzz_1e21_V_per_m2": 5.16, "asymmetry": 0, "Vzz_axis": "along c"}}}, "structure": {"cell": {"a": 2.993, "c": 15.613}, "sites": [["Rh", "1a", 0, 0, 0], ["Rh", "2g", 0, 0, 0.1901], ["Rh", "2g", 0, 0, 0.3784], ["Au", "1d", 0.5, 0.5, 0.5], ["Ga", "2h", 0.5, 0.5, 0.0974], ["Ga", "2h", 0.5, 0.5, 0.293]], "relaxed_in": "r²SCAN", "starting_structure": "a calculated one from the Open Quantum Materials Database"}, "ground_state": {"method": "r²SCAN", "program": "our DFT code", "energy_above_hull_meV_per_atom": 0, "magnetic_order": "none"}, "repeats": [{"of": "a Mössbauer calculation", "report": ["Where the record gives no value, any figure that this repeat has for it isn't a value either.", "Mössbauer parameters of ¹⁹⁷Au, by VASP in r²SCAN, for the crystal at rest and without moments. Every atom is held where it was in our DFT code's calculation of the quadrupole splitting.", "Au: quadrupole splitting +0.43 mm/s, from Vzz = +4.09 along c and η = 0.", "The isomer shift isn't repeated, since VASP gives no density at a nucleus.", "Vzz is in 10²¹ V/m², and the splitting is for Q = +547 mb.", "Spin–orbit coupling is left out, which can move the gradients at and beside Au.", "The number of sites follows from the structure, which the repeat holds, so it isn't checked.", "In our repeats of about 150 crystals, VASP's gradients of over 10²¹ V/m² at Os to Hg differed in size from those of our DFT code by a median 19%, and were the larger four times in five."]}], "notes_on_the_results": {"notes": ["The parameters are for atoms at rest. Velocities are for the γ ray of 77.3 keV. The splitting has the sign of eQVzz, for the ground level's tabulated quadrupole moment Q of +547 mb (Stone, IAEA, INDC(NDS)-0833, 2021).", "At Au the isomer shift comes out as +0.51 mm/s.", "By Löwdin's projections in our DFT code, Au's d orbitals hold 9.70 electrons, and dxy + dx²−y² − (dxz + dyz)/2 − dz² is +0.04, with z along the axis of Vzz. These counts move charge from anions to cations, so they compare only between sites with like neighbours, and to about 0.03 electron. A positive imbalance makes Vzz more positive, but uneven p orbitals, which aren't counted, often outweigh it.", "The isomer shift is against a source in Pt, from the density at the nucleus by a straight line that is fitted to the measured shifts of 12 sites. It misses those by nearly a fifth of their range, so the shift isn't given as a value."]}, "run_times": {"this_property": ["Our DFT code, r²SCAN single point with electric field gradients (10 atoms, 2,888 k-points): 67 s on 4 vCPUs (Intel Xeon).", "Our DFT code, r²SCAN single point with electric field gradients on a coarser k-mesh as a check (10 atoms, 1,350 k-points): 25 s on 4 vCPUs (Intel Xeon).", "Our DFT code, r²SCAN single point (10 atoms, 676 k-points): 25 s on 4 vCPUs (AMD EPYC).", "Together these used 7.8 vCPU-minutes."]}}